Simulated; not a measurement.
{"formula": "BaLa4Si3O13", "space_group": "P6_3", "property": "band gap", "method": {"name": "HSE06, without phonons or spin–orbit coupling, but for the values that name the coupling", "program": "dft"}, "values": {"band_gap_eV": 6.46, "gap_type": "direct", "valence_top_at": "Γ", "conduction_bottom_at": "Γ", "least_direct_gap_eV": 6.46, "band_gap_with_spin_orbit_eV": 6.43}, "structure": {"cell": {"a": 9.77, "c": 7.351}, "sites": [["Ba", "2b", "1/3", "2/3", 0.0004], ["La", "2b", "1/3", "2/3", 0.4985], ["La", "6c", 0.0113, 0.2422, 0.753], ["Si", "6c", 0.0267, 0.3941, 0.2489], ["O", "2a", 0, 0, 0.2411], ["O", "6c", 0.0771, 0.3275, 0.4265], ["O", "6c", 0.0962, 0.3453, 0.0733], ["O", "6c", 0.1129, 0.5858, 0.2716], ["O", "6c", 0.1639, 0.6884, 0.7281]], "relaxed_in": "r²SCAN", "starting_structure": "a guess, made by putting other elements into another crystal's structure, and relaxing or resizing it with learned potentials"}, "ground_state": {"method": "r²SCAN", "program": "dft", "energy_above_hull_meV_per_atom": 0, "band_gap_eV": 5.17, "magnetic_order": "none"}, "notes_on_the_results": {"notes": ["The gap with spin–orbit coupling is HSE06's, less the 0.03 eV that the coupling takes from the gap in r²SCAN on this structure."], "on_the_method": {"known_error": "In our tests on 19 crystals other than halides to which it gave over 6 eV, HSE06 missed the measured gap, mostly an edge of absorption, by 0.65 eV on average, and was usually too narrow."}}, "run_times": {"this_property": ["HSE06 single point with band energies (42 atoms, 12 k-points, bands at 5 k-points): 74 s on 16 vCPUs (AMD EPYC).", "r²SCAN+SOC single point with band energies (42 atoms, 3×3×3 k-mesh, with a search for the band edges over many further k-points): 3.9 min on 16 vCPUs (AMD EPYC).", "Together these used 81 vCPU-minutes.", "Of these, the runs added for a study of the band edges with spin–orbit coupling (methods run: r²SCAN+SOC) used 62 vCPU-minutes.", "A calculation may also rest on runs that weren't added for it."]}}